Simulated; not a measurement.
{"formula": "PmHoO2Te", "space_group": "P2_1/m", "property": "orbital make-up of the electronic states", "method": {"name": "r²SCAN, with Löwdin's projections of the states", "program": "our DFT code", "known_error": "In our tests on 61 crystals, our DFT code and VASP agreed within 0.05 eV on a centre and 1 point on a share nine times in ten, but another choice of orbitals often changes a share by 10 to 60% of itself, and typically moves a centre by 0.1 eV, or by 0.3 for an early metal's d and 0.7 for a metal's p."}, "notes": ["Our DFT code projects the states on free atoms' orbitals, made orthogonal by Löwdin's method, and our own script averages over energy, so counts and shares are approximate.", "A shell's centre is the mean energy of the middle 80% of its filled states, over all its element's atoms, and its marks are the means around their 10% and 90% points. Its count includes its share of the bonds, so a formally empty shell has one too.", "What a shell has below the lowest energy that is counted, as in the 2s bands of N, O and F, is left out, so its count can be short.", "Energies are from the valence-band top, and states are counted down to −12 eV, or −17 for Te 5s. A shell may have gaps between its marks, so its centre is a mean and needn't be a level. Weight in a distant band can pull a mark far out, and the centre too.", "The shares of the highest filled and the lowest empty state are means over any states that are degenerate with them. Those within 0.3 eV can differ, since a flatter band nearby can outweigh that state.", "The rest of the states lies in shells that aren't named, such as most elements' outer s, or in no orbital, as between the atoms. Most metals' empty p shells aren't projected on, so their neighbours' counts and shares take in part of that weight.", "The d shells of Pm and Ho are wide enough to take in part of the neighbours' states, so their weight in the filled states can be too high.", "These states are calculated without spin–orbit coupling, which would split Te 5p.", "The remaining notes are on the crystal's structure and ground state.", "Pm and Ho are calculated as trivalent, with their 4f electrons held in the core, so those moments and levels are left out. Their PAW files are pslibrary's, regenerated with an added f projector that was set by agreement with VASP.", "The gap in r²SCAN is usually too narrow, but the 4f levels that are left out, above all Pr's and Tb's, can really lie inside a wide gap, and make the real one narrower still.", "The ground state's values with spin–orbit coupling are our DFT code's without it, plus the changes that VASP finds in r²SCAN, since our DFT code can't add it with our PAW files that hold 4f electrons in the core."], "values": {"filled_shells": {"Pm 5d": {"electrons_per_atom": 1.4, "centre_eV": -3.85, "lower_mark_eV": -6.4, "upper_mark_eV": -1.5}, "Ho 5d": {"electrons_per_atom": 1.4, "centre_eV": -3.89, "lower_mark_eV": -6.4, "upper_mark_eV": -1.6}, "O 2p": {"electrons_per_atom": 4.9, "centre_eV": -3.94, "lower_mark_eV": -4.9, "upper_mark_eV": -2.6}, "Te 5s": {"electrons_per_atom": 1.7, "centre_eV": -10.34, "lower_mark_eV": -10.6, "upper_mark_eV": -9.8}, "Te 5p": {"electrons_per_atom": 4.8, "centre_eV": -1.79, "lower_mark_eV": -3.2, "upper_mark_eV": -0.7}}, "shares_within_0.3_eV_of_the_valence_band_top_percent": {"Te 5p": 83, "Pm 5d": 7, "Ho 5d": 5, "O 2p": 4, "the rest": 1}, "shares_within_0.3_eV_of_the_conduction_band_bottom_percent": {"Pm 5d": 60, "Ho 5d": 16, "O 2p": 6, "Te 5p": 1, "the rest": 16}, "shares_of_the_highest_filled_state_percent": {"Te 5p": 84, "Pm 5d": 6, "O 2p": 5, "Ho 5d": 4, "the rest": 1}, "shares_of_the_lowest_empty_state_percent": {"Pm 5d": 62, "Ho 5d": 15, "O 2p": 5, "Te 5p": 1, "the rest": 17}}, "structure": {"cell": {"a": 6.861, "b": 4.104, "c": 7.825, "beta": 107.09}, "sites": [["Pm", "2e", 0.1768, 0.25, 0.4241], ["Ho", "2e", 0.1564, 0.25, 0.9129], ["O", "2e", 0.9839, 0.25, 0.6282], ["O", "2e", 0.9896, 0.25, 0.1151], ["Te", "2e", 0.5485, 0.25, 0.251]], "relaxed_in": "r²SCAN", "starting_structure": "a calculated one from the Alexandria database"}, "ground_state": {"method": "r²SCAN", "program": "our DFT code", "energy_above_hull_meV_per_atom": 1, "magnetic_order_without_4f_moments": "none"}, "run_times": {"this_property": ["Our DFT code, r²SCAN single point with density of states (10 atoms, 96 k-points, 1,008-point k-mesh for the density of states): 28 s on 16 vCPUs (Intel Xeon)."]}}